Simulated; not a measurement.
{"material": "amorphous SiO₂/largely crystalline HfO₂ with an oxide layer of 75% La and 25% Mg", "family": "dipole layers between amorphous silica and largely crystalline hafnia", "design": {"dopant": "La", "codopant": "Mg", "share": 25}, "added_cations_1e14_per_cm2": {"La": 5.44, "Mg": 1.81}, "method": "Learned potentials made this structure. NEP89 quenched the two films, and PET-MAD relaxed them, and then, with every mass set to 25 u, melted the middle of the stack at 5000 K, held it at 3200 K for 4.5 ps, cooled it to 1400 K in 9 ps and then to 100 K, and relaxed it. r²SCAN at 500 eV (PAW, Γ point, dipole correction) then relaxed it for up to 12 steps, towards 0.12 eV/Å. Atoms tagged 0 stayed where the potentials put them, and those tagged 2 moved as one body. The undoped stacks' and crystalline oxides' values were calculated beforehand in the DFT code, with the same PAW files. A threshold shift is the vacuum step of a blank, which is the same stack with a layer of HfO₂, less this stack's.", "check_against_measurements": "This method missed its check: for six elements, differences between mean shifts were 0.32 V off, where 0.25 was allowed and predicting no change gives 0.44. That supports a large change's direction, and not its size. The other quantities are unchecked.", "limits": "There is no silicon channel, gate metal or fixed charge, and the layer was put at the interface by hand. The potentials have no explicit long-range electrostatics. PET-MAD's energies favour large dipoles more than r²SCAN's do, so it probably exaggerates differences between layers. The slab's free faces can set its gap. The melt's height is fixed by an assumed volume for each oxide, which the added thickness mostly repeats.", "note": "This is one small glass. Its step scatters from glass to glass by 0.6 to 1.2 V, depending on the layer, so only the mean of many is a prediction. A state's shares are as the DFT code divides it among the atoms, and another division would give other shares.", "zero_of_the_shifts": "The blank only adds HfO₂ to HfO₂, which should shift nothing, yet its vacuum step lies 0.26 ± 0.05 V from that of the stack with no layer, for an unknown cause. So the zero of these shifts is unsure by about that much, and those from the blank were mostly more negative than the measured ones.", "threshold_shift_of_all_cells_V": {"mean": -0.544, "standard_error": 0.069, "cells": 126, "mean_from_the_stack_with_no_layer": -0.279}, "r2SCAN": {"vacuum_step_hafnia_less_silica_eV": -0.73, "slab_gap_eV": 4.465, "highest_filled_state_shares": {"O": 0.95, "Si": 0.0, "Hf": 0.04, "La": 0.0, "Mg": 0.0}, "lowest_empty_state_shares": {"O": 0.42, "Si": 0.02, "Hf": 0.41, "La": 0.15, "Mg": 0.0}, "threshold_shift_V": -0.693, "largest_force_left_eV_per_angstrom": 0.103, "dopants": {"La": {"effective_coordination_number": 5.09, "oxygen_bond_angstrom": 2.417, "share_of_its_oxygens_on_Si": 0.38, "share_of_its_oxygens_on_Hf": 0.62}, "Mg": {"effective_coordination_number": 3.97, "oxygen_bond_angstrom": 1.948, "share_of_its_oxygens_on_Si": 0.38, "share_of_its_oxygens_on_Hf": 0.38}}, "Si_O_Si_bridges": 43, "oxygens_on_one_Si": 10, "O_O_bonds": 0}, "structure_from_the_learned_potentials": {"cell_angstrom": [10.5, 10.5, 29.0], "elements": "O O Si O O O O O O Si Si O Si Si Si O O O Si O O O Si O O O Si Si O O Si O O O Si O Si O O Si O O O O O Si O Si O Si Si O O Si Si Si O O O O O Si O O O O Si Si O O O O Hf Hf O Hf O O Hf O Hf O O Hf Hf O Hf O Hf O O O O O O Hf O O O O O Hf O Hf O O Hf Hf O O Hf O O O O O O O O O Hf O O O O Hf O O Hf Hf Hf O O Hf O Hf Hf O O O O O Hf O La La O O O La O O O O O O La La La Mg Mg O O", "tags": "1000010001111101010001000001111010010001110111011001110010010001001010101112121211112221212222111111221111212121222121221211221211112222222211221111111111111111111", "positions_angstrom": [[5.248, 4.133, 10.202], [2.27, 1.735, 8.443], [4.449, 5.534, 6.245], [8.019, 7.15, 5.253], [8.524, 3.012, 6.477], [10.363, 2.206, 10.671], [5.318, 6.712, 5.504], [0.569, 9.319, 8.693], [6.514, 10.289, 7.743], [2.955, 0.826, 9.614], [4.258, 8.383, 13.447], [5.861, 8.554, 9.781], [0.91, 1.606, 11.764], [1.487, 7.079, 12.568], [6.81, 8.898, 8.56], [8.239, 3.579, 11.118], [5.598, 1.404, 5.88], [8.354, 9.037, 9.2], [6.651, 0.181, 6.145], [6.735, 7.722, 7.45], [9.37, 0.597, 7.896], [0.319, 0.691, 12.937], [8.494, 4.187, 7.59], [1.124, 5.967, 8.368], [9.398, 8.479, 6.944], [2.342, 7.92, 7.222], [1.857, 1.486, 6.855], [9.6, 3.574, 10.252], [4.229, 1.603, 10.278], [2.637, 8.032, 13.297], [7.542, 2.938, 12.478], [7.057, 4.287, 8.29], [3.86, 3.538, 12.234], [2.818, 5.676, 6.151], [5.484, 4.293, 8.635], [1.966, 5.501, 12.97], [4.62, 2.615, 6.378], [8.17, 0.663, 5.708], [8.886, 5.684, 7.174], [6.223, 8.848, 11.348], [4.395, 9.589, 14.522], [7.044, 10.209, 11.526], [1.88, 10.378, 6.623], [7.208, 7.724, 12.017], [0.022, 6.85, 16.219], [1.164, 5.721, 9.982], [4.791, 5.529, 7.84], [2.406, 4.204, 12.052], [4.737, 8.885, 12.005], [1.972, 9.331, 7.856], [1.638, 6.504, 6.902], [8.378, 1.766, 13.183], [0.156, 7.614, 13.268], [4.854, 2.85, 11.129], [9.27, 1.555, 6.573], [6.573, 7.714, 5.831], [1.416, 7.053, 10.917], [0.367, 1.914, 6.296], [4.869, 4.063, 5.645], [5.051, 7.078, 13.924], [4.868, 2.918, 7.979], [9.285, 6.987, 6.291], [3.149, 9.836, 8.848], [6.1, 2.343, 11.989], [9.59, 3.572, 8.618], [6.321, 9.27, 5.358], [4.971, 10.238, 15.937], [9.541, 9.507, 8.2], [1.961, 0.723, 10.903], [3.066, 2.214, 6.058], [10.307, 5.022, 10.554], [0.346, 6.641, 5.9], [4.842, 4.233, 19.546], [2.959, 6.73, 18.27], [6.744, 0.424, 20.151], [3.097, 0.594, 22.21], [3.146, 2.974, 19.732], [8.347, 9.686, 21.731], [10.092, 6.874, 18.27], [6.596, 7.281, 23.745], [10.087, 1.945, 17.479], [8.25, 0.436, 18.061], [1.655, 2.953, 17.667], [5.064, 9.578, 19.724], [10.097, 5.842, 22.221], [3.093, 4.468, 23.695], [8.35, 3.177, 23.318], [4.995, 0.492, 18.388], [4.848, 8.429, 23.315], [6.732, 8.437, 19.673], [1.348, 6.958, 21.929], [4.846, 1.713, 21.924], [4.848, 6.96, 21.927], [3.095, 9.718, 23.678], [2.844, 6.924, 16.205], [8.406, 9.555, 19.598], [5.017, 2.895, 17.828], [8.501, 5.671, 18.083], [1.451, 8.216, 18.173], [10.044, 0.343, 20.119], [10.096, 7.28, 23.744], [3.097, 5.841, 22.221], [3.047, 5.592, 20.061], [1.36, 4.088, 19.585], [4.216, 8.104, 18.8], [3.006, 0.121, 19.941], [6.596, 5.844, 22.218], [7.924, 9.816, 16.241], [10.101, 2.028, 23.738], [1.245, 5.493, 18.108], [8.347, 8.432, 23.316], [9.615, 0.42, 15.878], [8.352, 4.436, 21.738], [1.351, 1.712, 21.919], [1.343, 9.684, 21.731], [6.528, 5.554, 19.98], [6.599, 9.724, 23.687], [1.17, 0.516, 18.02], [4.852, 9.685, 21.732], [10.102, 4.47, 23.696], [1.115, 9.708, 19.584], [3.097, 2.024, 23.745], [10.127, 3.053, 19.323], [8.142, 2.959, 17.767], [4.843, 4.434, 21.739], [4.846, 3.177, 23.32], [10.124, 5.539, 20.074], [6.598, 4.471, 23.689], [3.107, 1.482, 18.194], [6.642, 1.731, 18.501], [8.379, 4.274, 19.524], [10.328, 2.973, 15.776], [8.346, 6.961, 21.927], [10.099, 0.593, 22.212], [6.597, 2.03, 23.741], [1.347, 8.428, 23.316], [6.597, 0.595, 22.213], [3.1, 7.278, 23.747], [10.096, 9.722, 23.686], [8.348, 1.712, 21.925], [10.016, 8.308, 19.761], [8.162, 8.812, 14.555], [1.35, 3.177, 23.317], [1.347, 4.433, 21.736], [6.488, 6.896, 17.91], [1.216, 8.53, 15.634], [7.222, 4.127, 13.546], [5.882, 9.014, 16.602], [6.27, 0.811, 15.849], [1.486, 4.612, 15.834], [3.692, 4.242, 15.254], [3.59, 0.491, 16.405], [6.615, 3.1, 19.91], [8.574, 8.413, 17.6], [6.316, 5.607, 15.783], [4.529, 5.488, 17.93], [8.907, 9.632, 12.506], [5.717, 3.341, 15.456], [7.439, 6.489, 13.956], [9.862, 1.7, 14.395], [4.409, 6.06, 15.444], [2.306, 4.651, 10.478], [1.421, 2.99, 12.513]]}, "structure_after_r2SCAN": {"cell_angstrom": [10.5, 10.5, 29.0], "elements": "O O Si O O O O O O Si Si O Si Si Si O O O Si O O O Si O O O Si Si O O Si O O O Si O Si O O Si O O O O O Si O Si O Si Si O O Si Si Si O O O O O Si O O O O Si Si O O O O Hf Hf O Hf O O Hf O Hf O O Hf Hf O Hf O Hf O O O O O O Hf O O O O O Hf O Hf O O Hf Hf O O Hf O O O O O O O O O Hf O O O O Hf O O Hf Hf Hf O O Hf O Hf Hf O O O O O Hf O La La O O O La O O O O O O La La La Mg Mg O O", "tags": "1000010001111101010001000001111010010001110111011001110010010001001010101112121211112221212222111111221111212121222121221211221211112222222211221111111111111111111", "positions_angstrom": [[5.233, 4.144, 10.201], [2.27, 1.735, 8.443], [4.449, 5.534, 6.245], [8.019, 7.15, 5.253], [8.524, 3.012, 6.477], [10.371, 2.174, 10.628], [5.318, 6.712, 5.504], [0.569, 9.319, 8.693], [6.514, 10.289, 7.743], [2.941, 0.813, 9.61], [4.058, 8.316, 13.296], [5.771, 8.5, 9.672], [0.868, 1.531, 11.743], [1.347, 7.022, 12.5], [6.81, 8.898, 8.56], [8.207, 3.484, 11.093], [5.598, 1.404, 5.88], [8.35, 9.044, 9.211], [6.651, 0.181, 6.145], [6.735, 7.722, 7.45], [9.37, 0.597, 7.896], [0.234, 0.56, 12.841], [8.494, 4.187, 7.59], [1.124, 5.967, 8.368], [9.398, 8.479, 6.944], [2.342, 7.92, 7.222], [1.857, 1.486, 6.855], [9.575, 3.529, 10.248], [4.205, 1.609, 10.239], [2.427, 8.032, 13.227], [7.494, 2.805, 12.427], [7.057, 4.287, 8.29], [3.824, 3.526, 12.215], [2.818, 5.676, 6.151], [5.484, 4.293, 8.635], [1.851, 5.457, 12.919], [4.62, 2.615, 6.378], [8.17, 0.663, 5.708], [8.886, 5.684, 7.174], [6.027, 8.742, 11.26], [4.346, 9.552, 14.288], [6.824, 10.112, 11.477], [1.88, 10.378, 6.623], [7.02, 7.608, 11.882], [-0.32, 6.556, 16.038], [1.127, 5.662, 9.966], [4.791, 5.529, 7.84], [2.343, 4.142, 12.047], [4.51, 8.744, 11.818], [1.972, 9.331, 7.856], [1.638, 6.504, 6.902], [8.28, 1.555, 13.042], [-0.032, 7.485, 13.151], [4.809, 2.846, 11.098], [9.27, 1.555, 6.573], [6.573, 7.714, 5.831], [1.366, 7.015, 10.857], [0.367, 1.914, 6.296], [4.869, 4.063, 5.645], [4.794, 6.97, 13.742], [4.868, 2.918, 7.979], [9.285, 6.987, 6.291], [3.149, 9.836, 8.848], [6.034, 2.282, 11.937], [9.59, 3.572, 8.618], [6.321, 9.27, 5.358], [4.764, 10.096, 15.786], [9.541, 9.507, 8.2], [1.954, 0.688, 10.891], [3.066, 2.214, 6.058], [10.26, 4.988, 10.557], [0.346, 6.641, 5.9], [4.553, 3.961, 19.347], [2.663, 6.458, 18.053], [6.448, 0.144, 19.935], [2.794, 0.291, 22.006], [2.872, 2.684, 19.538], [8.044, 9.383, 21.527], [9.786, 6.581, 18.1], [6.293, 6.978, 23.54], [9.824, 1.682, 17.354], [8.013, 0.192, 17.88], [1.353, 2.675, 17.506], [4.76, 9.307, 19.52], [9.794, 5.539, 22.017], [2.79, 4.165, 23.491], [8.047, 2.874, 23.113], [4.687, 0.236, 18.195], [4.545, 8.126, 23.111], [6.429, 8.173, 19.476], [1.045, 6.655, 21.725], [4.542, 1.409, 21.72], [4.544, 6.657, 21.722], [2.792, 9.415, 23.474], [2.526, 6.69, 16.017], [8.113, 9.272, 19.404], [4.751, 2.656, 17.624], [8.18, 5.405, 17.904], [1.132, 7.924, 18.01], [9.756, 0.06, 19.911], [9.792, 6.977, 23.54], [2.794, 5.538, 22.017], [2.735, 5.31, 19.859], [1.083, 3.815, 19.393], [3.912, 7.851, 18.569], [2.71, -0.166, 19.752], [6.293, 5.541, 22.014], [7.684, 9.586, 16.095], [9.798, 1.724, 23.534], [0.949, 5.221, 17.908], [8.044, 8.129, 23.112], [9.445, 0.096, 15.709], [8.049, 4.133, 21.534], [1.048, 1.409, 21.715], [1.039, 9.38, 21.527], [6.221, 5.272, 19.787], [6.296, 9.421, 23.483], [0.906, 0.213, 17.82], [4.549, 9.382, 21.528], [9.799, 4.167, 23.491], [0.818, 9.418, 19.401], [2.794, 1.721, 23.54], [9.842, 2.779, 19.168], [7.868, 2.702, 17.604], [4.54, 4.131, 21.534], [4.543, 2.874, 23.115], [9.829, 5.255, 19.872], [6.294, 4.168, 23.485], [2.801, 1.203, 18.014], [6.357, 1.461, 18.289], [8.073, 3.992, 19.327], [10.02, 2.732, 15.665], [8.042, 6.658, 21.723], [9.796, 0.29, 22.007], [6.294, 1.727, 23.536], [1.044, 8.124, 23.112], [6.294, 0.292, 22.008], [2.796, 6.975, 23.543], [9.793, 9.419, 23.482], [8.045, 1.408, 21.72], [9.708, 8.02, 19.591], [7.972, 8.609, 14.4], [1.047, 2.873, 23.113], [1.044, 4.129, 21.532], [6.169, 6.643, 17.73], [0.81, 8.338, 15.512], [7.206, 3.954, 13.53], [5.64, 8.836, 16.43], [6.067, 0.668, 15.779], [1.163, 4.382, 15.639], [3.374, 4.042, 15.046], [3.345, 0.316, 16.185], [6.314, 2.81, 19.716], [8.298, 8.161, 17.419], [5.969, 5.437, 15.573], [4.238, 5.222, 17.746], [8.724, 9.52, 12.387], [5.419, 3.171, 15.315], [7.192, 6.338, 13.824], [9.714, 1.443, 14.299], [4.062, 5.881, 15.163], [2.245, 4.57, 10.462], [1.381, 2.909, 12.517]]}, "run_times": ["melt and quench of 2 cells with the learned potential PET-MAD, 64 runs (163 atoms): 2,056 to 5,463 s each on 4 vCPUs (AMD EPYC, Intel Xeon).", "r²SCAN relaxation, 126 runs (163 atoms): 130 to 1,142 s each on 16 vCPUs (AMD EPYC, Intel Xeon).", "HSE06 single point, 4 runs (163 atoms): 418 to 1,018 s each on 16 vCPUs (AMD EPYC, Intel Xeon)."]}